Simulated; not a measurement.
{"formula": "La5ZnGa2", "space_group": "I4/mcm", "property": "a calculation that gave no result", "of": {"calculation": "the spins' linear response", "settings": {"transition": "Curie", "functional": "r2SCAN"}}, "method": {"name": "the spins' linear response, for the crystal as relaxed in r²SCAN", "program": "dft"}, "caution": "The crystal's structure or ground state is in some doubt; see the notes after the results.", "structure": {"cell": {"a": 7.974, "c": 15.076}, "sites": [["La", "4c", 0, 0, 0], ["La", "16l", 0.1765, 0.6765, 0.1502], ["Zn", "4a", 0, 0, 0.25], ["Ga", "8h", 0.3863, 0.8863, 0]], "relaxed_in": "r²SCAN", "starting_structure": "a calculated one from the Alexandria database"}, "ground_state": {"method": "r²SCAN", "program": "dft", "energy_above_hull_meV_per_atom": 41, "magnetic_order": "ferromagnetic", "kind_of_order_is_decided_in_this_method": false}, "notes_on_the_results": {"notes": ["The calculation in r²SCAN gave no ordering temperature. In this calculation the moments die, so there is nothing to couple.", "The remaining notes are on the crystal's structure and ground state.", "Started from a learned potential's guess instead, DFT relaxes the crystal into another form, with space group I4/mcm and 29.32 Å³ per atom, which is 22 meV per atom lower, and which the energy above the hull doesn't count.", "DFT often gives a metal weak moments that the real one lacks, so this one's may not be real."]}, "run_times": {"this_calculation": ["r²SCAN single point (16 atoms, 32 k-points, spin-polarised, light settings): 79 s on 4 vCPUs (Intel Xeon)."]}}